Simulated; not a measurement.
{"formula": "Cu3V4Se8", "space_group": "Cm", "property": "electric field gradients and quadrupole couplings", "method": {"name": "r²SCAN", "program": "dft", "known_error": "In our tests on 74 crystals, none a known magnet or with a U, 83 quadrupole couplings lay typically 10% from the measured ones, but small ones can be far off, and in four salts with nearly degenerate d orbitals Fe's Mössbauer splittings were mostly 1.6 to 3 times too large."}, "notes": ["The gradients are for atoms at rest. Vzz is the tensor's principal value of largest size. A coupling is the size of eQVzz/h, for the isotope's tabulated quadrupole moment Q (Stone, IAEA, INDC(NDS)-0833, 2021). A site's number counts its element's sites in the structure's order.", "The gradients are those of the magnetic state, whose order, uneven filling of the orbitals or slight distortion can give a site a gradient or an asymmetry that the structure's symmetry forbids. Where it makes a site's atoms differ, the largest is given. An NQR line leaves out the hyperfine field of that order, which would split it.", "The remaining notes are on the crystal's structure and ground state.", "Without a U, r²SCAN can turn an insulating sulfide or selenide with moments into a metal, as r²SCAN did GaV₄S₈ in our tests, though most such metals had no gap in HSE06 either.", "r²SCAN can give a metal moments that are too large, or that the real one lacks, and can choose the wrong order."], "caution": "Some of these results are doubtful; see the notes after them.", "structure": {"cell": {"a": 12.599, "b": 7.428, "c": 7.586, "beta": 123.94}, "sites": [["Cu", "2a", 0, 0, 0], ["Cu", "4b", 0.2464, 0.2352, 0.9895], ["V", "2a", 0.3761, 0, 0.58], ["V", "2a", 0.8311, 0, 0.565], ["V", "4b", 0.1085, 0.2745, 0.5653], ["Se", "2a", 0.0919, 0, 0.788], ["Se", "2a", 0.1275, 0, 0.3736], ["Se", "2a", 0.5983, 0, 0.3151], ["Se", "2a", 0.6113, 0, 0.8316], ["Se", "4b", 0.3549, 0.2468, 0.8085], ["Se", "4b", 0.3661, 0.2551, 0.3577]], "relaxed_in": "r²SCAN", "starting_structure": "a guess, made by putting other elements into another crystal's structure, and relaxing or resizing it with learned potentials"}, "values": {"sites": {"Cu1": {"Vzz_1e21_V_per_m2": 1.74, "asymmetry": 0.51, "Vzz_axis": "along b", "isotope": "63Cu", "quadrupole_coupling_size_MHz": 9.24, "highest_NQR_line_MHz": 4.81}, "Cu2": {"Vzz_1e21_V_per_m2": 2.09, "asymmetry": 0.45, "Vzz_axis": "at 87° to its shortest bond (to Se)", "isotope": "63Cu", "quadrupole_coupling_size_MHz": 11.1, "highest_NQR_line_MHz": 5.75}, "V1": {"Vzz_1e21_V_per_m2": 3.32, "asymmetry": 0.89, "isotope": "51V", "quadrupole_coupling_size_MHz": 4.17, "highest_NQR_line_MHz": 0.819}, "V2": {"Vzz_1e21_V_per_m2": 2.22, "asymmetry": 0.67, "isotope": "51V", "quadrupole_coupling_size_MHz": 2.79, "highest_NQR_line_MHz": 0.57}, "V3": {"Vzz_1e21_V_per_m2": -1.2, "asymmetry": 0.97, "isotope": "51V", "quadrupole_coupling_size_MHz": 1.51, "highest_NQR_line_MHz": 0.291}, "Se1": {"Vzz_1e21_V_per_m2": -4.04, "asymmetry": 0.05}, "Se2": {"Vzz_1e21_V_per_m2": 5.17, "asymmetry": 0.31}, "Se3": {"Vzz_1e21_V_per_m2": -3.91, "asymmetry": 0.18}, "Se4": {"Vzz_1e21_V_per_m2": 8.6, "asymmetry": 0.1}, "Se5": {"Vzz_1e21_V_per_m2": 8.72, "asymmetry": 0.79}, "Se6": {"Vzz_1e21_V_per_m2": 3.92, "asymmetry": 0.7}}}, "ground_state": {"method": "r²SCAN", "program": "dft", "energy_above_hull_meV_per_atom": 72, "magnetic_order": "ferromagnetic"}, "notes_on_the_results": {"notes": ["By Löwdin's projections, Cu1's d orbitals hold 9.74 electrons, and dxy + dx²−y² − (dxz + dyz)/2 − dz² is −0.02, with z along the axis of Vzz; Cu2's d orbitals hold 9.74 electrons, and dxy + dx²−y² − (dxz + dyz)/2 − dz² is −0.02, with z along the axis of Vzz. These counts move charge from anions to cations, so they compare only between sites with like neighbours, and to about 0.03 electron. A positive imbalance makes Vzz more positive, but uneven p orbitals, which aren't counted, often outweigh it.", "At V1, V2, V3, Se1, Se2, Se3, Se4, Se5 and Se6, a coarser mesh of k-points may change the gradient by up to a quarter, or by 0.04 × 10²¹ V/m² where it is small.", "Where the asymmetry is near 1, Vzz's sign and axis say little."]}, "run_times": {"this_property": ["r²SCAN single point with electric field gradients, 2 runs (15 atoms, spin-polarised): 2.6 min (336 k-points) and 8.0 min (700 k-points) on 16 vCPUs (Intel Xeon).", "r²SCAN single point (15 atoms, 384 k-points, spin-polarised): 3.5 min on 16 vCPUs (Intel Xeon).", "Together these used 3.8 vCPU-hours."]}}